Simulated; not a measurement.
{"formula": "CrPSe3S", "space_group": "C2/m", "property": "effective masses", "method": {"name": "r²SCAN+rVV10 without spin–orbit coupling or phonons, as the bare bands' conductivity masses, averaged over each edge's carriers at 300 K", "program": "The DFT code and BoltzTraP2 26.3.1", "known_error": "We have no test on magnets, whose masses depend strongly on the functional."}, "notes": ["The layers lie in the ab plane.", "A carrier's mass is the harmonic mean over directions.", "The distance to the next band is the least at one k-point, among the states within 0.1 eV of the edge.", "The moments are held in their order, which a real crystal may have lost at 300 K. Another order, even of nearly the same energy, can halve or double a heavy mass.", "The remaining notes are on the crystal's structure and ground state.", "Without a U, the gap in r²SCAN+rVV10 of a compound with moments on an open d shell can be several times too narrow.", "r²SCAN+rVV10 can choose the wrong magnetic order, or give one to a crystal that really has none."], "caution": "Some of these results are doubtful; see the notes after them.", "structure": {"cell": {"a": 11.434, "b": 7.463, "c": 6.455, "beta": 90.91}, "sites": [["Cr", "4g", 0, 0.2415, 0], ["P", "4i", 0.2004, 0, 0.8383], ["Se", "4i", 0.3976, 0, 0.8061], ["Se", "8j", 0.1334, 0.2438, 0.6947], ["S", "4i", 0.1249, 0, 0.1314]], "relaxed_in": "r²SCAN+rVV10", "starting_structure": "a calculated one from the Open Quantum Materials Database"}, "values": {"electron_mass_mₑ": 0.63, "electron_masses_by_direction_mₑ": {"along b": 0.41, "at 4° from the normal to the bc plane": 0.5, "at 4° from c": 3.4}, "electron_mass_within_layers_mₑ": 0.45, "electron_density_of_states_mass_mₑ": 0.76, "effective_density_of_conduction_states_at_300_K_per_cm3": 1.7e+19, "distance_to_the_next_conduction_band_of_its_spin_eV": 0.06, "hole_mass_mₑ": 1.1, "hole_masses_by_direction_mₑ": {"along b": 0.5, "normal to the bc plane": 1.3, "along c": 25}, "hole_mass_within_layers_mₑ": 0.72, "hole_density_of_states_mass_mₑ": 1.5, "effective_density_of_valence_states_at_300_K_per_cm3": 4.5e+19, "distance_to_the_next_valence_band_of_its_spin_eV": 0.08}, "ground_state": {"method": "r²SCAN+rVV10", "program": "dft", "energy_above_hull_meV_per_atom": 12, "magnetic_order": "antiferromagnetic"}, "notes_on_the_results": {"notes": ["The gap of these bands, 0.64 eV, is well under HSE06's, 1.29, but HSE06 can overstate the gaps of such compounds, so either may be the nearer.", "The magnetic cell is twice as large as the crystal's primitive cell. That folds the bands, so the next band can be the same one, brought from another wavevector."]}, "run_times": {"this_property": ["r²SCAN+rVV10 single point with band energies, 6 runs (24 atoms, 80 k-points, spin-polarised): from 35 s (bands at 32 k-points) to 3.6 min (bands at 320 k-points) on 16 vCPUs (AMD EPYC), summing to 12 min.", "BoltzTraP2, band interpolation and Boltzmann transport (24 atoms, 10 bands, 462 irreducible k-points): 11 s on 4 vCPUs (AMD EPYC).", "Together these used 3.3 vCPU-hours."]}}